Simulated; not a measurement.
{"formula": "BaGd2PtO5", "space_group": "P4/mbm", "property": "relaxed structure and formation energy", "method": {"name": "r²SCAN", "program": "dft", "known_error": "On oxides and halides in our tests, it missed measured formation enthalpies by 0.07 eV per atom and volumes by 1% on average. Its competing phases and elements may have used any of our builds. Put on one zero, their energies agreed within 0.13 meV per atom in nine of ten, but about one magnetic run in fifty ended in another state."}, "notes": ["A learned potential took the relaxation's first steps, and DFT finished it. No distortion of lower symmetry was looked for, except any that an order of spins or orbitals brings, so the crystal may be unstable against one.", "The values with spin–orbit coupling rest on a further run, with no atom moved and the spins started along c. All the others leave it out.", "The hull is built from a list of measured and predicted phases of these elements, in the same method. Most of those were relaxed by a learned potential and then loosely by DFT, which in a few left the potential's cell as it was.", "In our tests the cohesive energies of 22 transition metals missed by 0.4 eV per atom on average, and a compound carries its elements' errors in proportion.", "A label such as O1 counts that element's sites, in the structure's order.", "The formation energy is relative to bcc Ba, ferromagnetic hcp Gd, fcc Pt and O₂ molecules.", "Our list of phases has no other structure of this formula, so none was compared.", "The gap in r²SCAN is typically 20 to 30% too narrow, by our tests.", "With spin–orbit coupling a gap in r²SCAN is usually too narrow, so it needn't be nearer the real one than the gap without.", "r²SCAN can choose the wrong magnetic order, or give one to a crystal that really has none."], "values": {"formation_energy_eV_per_atom": -2.898, "energy_above_hull_meV_per_atom": 0, "cohesive_energy_eV_per_atom": 6.23, "band_gap_eV": 2.93, "gap_is_direct": false, "least_direct_gap_eV": 3.03, "density_g_per_cm3": 9.31, "volume_Å3_per_atom": 14.4, "magnetic_order": "antiferromagnetic", "kind_of_order_is_decided_in_this_method": true, "net_moment_μB_per_formula_unit": 0.0, "formation_energy_with_spin_orbit_eV_per_atom": -2.895, "band_gap_with_spin_orbit_eV": 2.74, "dimensions_of_bonding": 3, "is_polar": false, "nearest_neighbours_Å": {"Pt–O": 2.01, "Gd–O": 2.25, "Ba–O": 2.95}, "neighbours": {"Ba": "10 O (2 at 2.95 and 8 at 2.98 Å)", "Gd": "8 O (2 at 2.25, 2 at 2.45 and 4 at 2.54 Å)", "Pt": "4 O at 2.01 Å [PtO₄ square, angles 82 to 98°]", "O1": "4 Gd at 2.45 Å and 2 Ba at 2.95 Å", "O2": "1 Pt at 2.01 Å, 3 Gd (1 at 2.25 and 2 at 2.54 Å) and 2 Ba at 2.98 Å"}, "shortest_distances_of_other_pairs_Å": {"Gd–Gd": 3.27, "Ba–Pt": 3.31, "Gd–Pt": 3.37, "Ba–Gd": 3.84}, "lowest_mixture_of_other_formulas": [{"formula": "Gd2O3", "space_group": "Ia-3", "share_of_atoms": 0.556, "formation_energy_eV_per_atom": -3.722, "structure_is_from": "the Materials Project"}, {"formula": "Ba4Pt3O9", "space_group": "P1", "share_of_atoms": 0.296, "formation_energy_eV_per_atom": -1.93, "structure_is_from": "the Materials Project"}, {"formula": "Ba2PtO3", "space_group": "Immm", "share_of_atoms": 0.111, "formation_energy_eV_per_atom": -2.184, "structure_is_by_analogy": true}, {"formula": "Pt", "share_of_atoms": 0.037}], "energy_above_that_mixture_meV_per_atom": -16}, "measured": ["Measured at an unlisted temperature: a = 6.633 Å and c = 5.890 Å (Schiffler and Müller-Buschbaum, Journal of the Less Common Metals, 1987; COD 2002392). The relaxed volume is 0.1% larger. In the measured cell, the relaxed fractional coordinates put every atom within 0.07 Å of its measured place. One Pt atom's 4 nearest O in the measured crystal lie at a mean of 1.94 Å, and in the relaxed one the same atoms lie at a mean of 2.01 Å. Either the calculation or the measurement may be at fault, since published coordinates are often much less sure than the cell.", "Measured: volume 14.40 Å³/atom (diffraction)."], "structure": {"cell": {"a": 6.627, "c": 5.905}, "sites": [["Ba", "2a", 0, 0, 0], ["Gd", "4h", 0.1743, 0.6743, 0.5], ["Pt", "2d", 0, 0.5, 0], ["O", "2b", 0, 0, 0.5], ["O", "8k", 0.3598, 0.8598, 0.2574]], "relaxed_in": "r²SCAN", "before_relaxation": {"source": "a measured one from the Crystallography Open Database", "space_group": "P4/mbm", "cell": {"a": 6.633, "c": 5.89}, "sites": [["Ba", "2a", 0, 0, 0], ["Gd", "4h", 0.174, 0.674, 0.5], ["Pt", "2d", 0, 0.5, 0], ["O", "2b", 0, 0, 0.5], ["O", "8k", 0.364, 0.864, 0.248]]}}, "notes_on_the_results": {"notes": ["Through its 10 O, Ba shares faces with 8 Gd, edges with 4 Ba and 4 Pt, and corners with 2 Ba and 8 Gd. Through its 8 O, Gd shares faces with 4 Ba and 5 Gd, edges with 2 Pt, and corners with 4 Ba, 2 Gd and 2 Pt. Through its 4 O, Pt shares edges with 4 Ba and 4 Gd, and corners with 4 Gd.", "The relaxed crystal is itself among the listed phases, one from the Materials Project, and the Materials Project or the COD lists a sample in its space group.", "The band gap is indirect, from Z to M. The least direct gap lies at M."]}, "run_times": {"relaxation_and_ground_state": ["r²SCAN single point, 14 runs (spin-polarised): from 15 s (18 atoms, 36 k-points, light settings) to 43 s (18 atoms, 144 k-points) on 4 vCPUs (AMD EPYC), summing to 6.1 min.", "r²SCAN single point, 2 runs (18 atoms, 144 k-points, spin-polarised): 19 to 45 s each on 16 vCPUs (AMD EPYC).", "r²SCAN relaxation (18 atoms, 36 k-points, spin-polarised, 5 steps): 12 s on 16 vCPUs (AMD EPYC).", "r²SCAN single point with band energies, 3 runs (18 atoms, 144 k-points, spin-polarised): from 14 s (bands at 7 k-points) to 43 s (bands at 66 k-points) on 16 vCPUs (AMD EPYC), summing to 88 s.", "r²SCAN single point with band energies (18 atoms, 36 k-points, bands at 13 k-points, spin-polarised): 22 s on 4 vCPUs (AMD EPYC).", "r²SCAN+SOC single point with band energies, 2 runs (18 atoms, 36 k-points): 91 s (bands at 13 k-points) and 4.7 min (with a search for the band edges over many further k-points) on 16 vCPUs (AMD EPYC).", "Together these used 2.8 vCPU-hours."]}}